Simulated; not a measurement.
{"formula": "RbMnCl3", "space_group": "Pm-3m", "property": "orbital make-up of the electronic states", "method": {"name": "r²SCAN+U (U = 1.7 eV on Mn), with Löwdin's projections of the states", "program": "our DFT code", "known_error": "In our tests on eleven compounds of Cr to Ni, VASP's U, which acts on other orbitals than our DFT code's, gave the d states 1 to 9 points more of the valence edge, in one made the lowest empty state another band's, and moved the d states' centre up by up to 0.4 eV and the anion's p down by up to 0.6 in the five where those were compared, while another choice of orbitals often changes a share by 10 to 60% of itself."}, "notes": ["Our DFT code projects the states on free atoms' orbitals, made orthogonal by Löwdin's method, and our own script averages over energy, so counts and shares are approximate.", "A shell's centre is the mean energy of the middle 80% of its filled states, over all its element's atoms, and its marks are the means around their 10% and 90% points. Its count includes its share of the bonds, so a formally empty shell has one too.", "Energies are from the valence-band top, and states are counted down to −12 eV, or −17 for Rb 4p and Cl 3p. A shell may have gaps between its marks, so its centre is a mean and needn't be a level. Weight in a distant band can pull a mark far out, and the centre too.", "The U lowers the filled states of the shell that it acts on and raises the empty ones, so these figures depend on its size.", "The shares of the highest filled and the lowest empty state are means over any states that are degenerate with them. Those within 0.3 eV can differ, since a flatter band nearby can outweigh that state.", "The rest of the states lies in shells that aren't named, such as most elements' outer s, or in no orbital, as between the atoms. Most metals' empty p shells aren't projected on, so their neighbours' counts and shares take in part of that weight.", "These states are calculated without spin–orbit coupling, which would split Rb 4p.", "The remaining notes are on the crystal's structure and ground state.", "In our tests on five chlorides and bromides, the gap in r²SCAN with a U was up to 1.5 eV too narrow.", "r²SCAN+U can choose the wrong magnetic order, or give one to a crystal that really has none."], "structure": {"cell": {"a": 5.071}, "sites": [["Rb", "1a", 0, 0, 0], ["Mn", "1b", 0.5, 0.5, 0.5], ["Cl", "3c", 0, 0.5, 0.5]], "relaxed_in": "r²SCAN+U (U = 1.7 eV on Mn)", "starting_structure": "a calculated one from the Materials Cloud three-dimensional crystals database, as copied in the data set Massive Atomic Diversity"}, "values": {"filled_shells": {"Rb 4p": {"electrons_per_atom": 6.0, "centre_eV": -8.91, "lower_mark_eV": -9.0, "upper_mark_eV": -8.9}, "Mn 3d": {"electrons_per_atom": 5.2, "centre_eV": -2.39, "lower_mark_eV": -3.7, "upper_mark_eV": -0.4}, "Cl 3p": {"electrons_per_atom": 5.7, "centre_eV": -1.68, "lower_mark_eV": -3.5, "upper_mark_eV": -0.5}}, "shares_within_0.3_eV_of_the_valence_band_top_percent": {"Cl 3p": 60, "Mn 3d": 37, "the rest": 2}, "shares_within_0.3_eV_of_the_conduction_band_bottom_percent": {"Mn 3d": 74, "Cl 3p": 2, "the rest": 24}, "shares_of_the_highest_filled_state_percent": {"Cl 3p": 67, "Mn 3d": 31, "the rest": 2}, "shares_of_the_lowest_empty_state_percent": {"Mn 3d": 66, "the rest": 34}}, "ground_state": {"method": "r²SCAN+U", "program": "our DFT code", "energy_above_hull_meV_per_atom": 0, "magnetic_order": "antiferromagnetic"}, "notes_on_the_results": {"notes": ["The highest energy at which Rb 4p holds most of the states is −8.83 eV, and the next band begins 4.05 eV above that."]}, "run_times": {"this_property": ["Our DFT code, r²SCAN+U single point with density of states (10 atoms, 5×5×5 k-mesh, 10×10×10 k-mesh for the density of states, spin-polarised): 9 s on 16 vCPUs (AMD EPYC)."]}}